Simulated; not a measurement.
{"formula": "WP2O7", "space_group": "P2_1", "property": "refractive index and optical absorption", "method": {"name": "r²SCAN+U by independent particles, moved to HSE06's gap, without excitons, local fields, phonons or spin–orbit coupling", "program": "dft", "known_error": "We have no test on magnets, and in our tests on 54 other crystals with direct gaps over 1.2 eV, it missed the refractive index measured below the gap by 3% on average."}, "notes": ["In a magnet one shift for all transitions is crude, and those within an ion's own shell, which colour many such crystals, are missing. If p, d or f levels of W form a band edge, spin–orbit coupling mixes them, which can brighten a weak or forbidden transition, though not one that parity forbids.", "Spin–orbit coupling, which is left out, may change the gap and this spectrum.", "The onsets share the error of HSE06's gap. In our one test on a magnet of a 4d or 5d metal HSE06's gap was about 2 eV wider than the measured one, and in 44 magnetic insulators of 3d metals it missed by 0.7 eV on average.", "The remaining notes are on the crystal's structure and ground state.", "The gap in r²SCAN+U may be too narrow, but a U on Mo or W can also open a gap in a crystal that is really a metal.", "The magnetic orders were compared without spin–orbit coupling, which is strong on W, and can change which is lowest.", "r²SCAN+U can choose the wrong magnetic order, or give one to a crystal that really has none."], "caution": "Some of these results are doubtful; see the notes after them.", "values": {"refractive_index_at_long_wavelengths": 1.75, "electronic_permittivity": 3.08, "refractive_index_at_589_nm": 1.95, "refractive_index_at_589_nm_by_polarisation": {"at 30° from c": 1.79, "along b": 1.97, "at 14° from a": 2.08}, "birefringence_at_long_wavelengths": 0.082, "birefringence_at_589_nm": 0.291, "abbe_number": null, "onset_of_direct_absorption_at_1_per_μm_eV": 2.0, "onset_above_band_gap_eV": 0.15, "onset_of_direct_absorption_at_10_per_μm_eV": 4.42, "direct_absorption_at_589_nm_per_μm": 6.8, "efficiency_of_an_ideal_solar_cell_0.5_μm_thick_by_direct_absorption_percent": 12.1}, "structure": {"cell": {"a": 4.927, "b": 8.355, "c": 7.032, "beta": 106.75}, "sites": [["W", "2a", 0.219, 0, 0.2288], ["P", "2a", 0.2359, 0.7363, 0.6109], ["P", "2a", 0.3852, 0.3106, 0.0026], ["O", "2a", -0.0089, 0.6797, 0.6843], ["O", "2a", 0.1349, 0.838, 0.4294], ["O", "2a", 0.1475, 0.4328, 0.9628], ["O", "2a", 0.2869, 0.1399, 0.004], ["O", "2a", 0.4233, 0.8534, 0.7788], ["O", "2a", 0.4245, 0.5955, 0.5889], ["O", "2a", 0.4342, 0.8273, 0.14]], "relaxed_in": "r²SCAN+U (U = 3 eV on W)", "starting_structure": "a calculated one from the Alexandria database"}, "ground_state": {"method": "r²SCAN+U", "program": "dft", "energy_above_hull_meV_per_atom": 0, "magnetic_order": "ferromagnetic", "kind_of_order_is_decided_in_this_method": false}, "notes_on_the_results": {"notes": ["Every transition is moved down by 0.24 eV, which makes the least direct gap 1.89 eV, as in HSE06. The band gap in HSE06 is 1.85 eV, and without phonons nothing is absorbed between the two.", "The transition across r²SCAN+U's least direct gap, at Γ, is forbidden or nearly so: its Kane energy 2|p|²/m is under 0.01 eV. The first transition at that point whose mean Kane energy is 1 eV or more lies 2.59 eV higher.", "The polarisations' onsets lie close together: their spread, from where one reaches 1 per μm to where all do, is 0.07 eV.", "Up to 9 eV, the mean ε₂, smoothed by 0.1 eV, has peaks of 0.81 at 2.1 eV, 1.2 at 4.5 eV and 1.5 at 5.5 eV.", "Light of 589 nm lies above the direct gap, so the index there is the real part of a complex one, which we haven't tested and which can change fast with the wavelength. The mean index doesn't rise from 656 nm to 486, where it is 1.87 and 1.71, so it has no Abbe number.", "Sunlight (AM1.5G) offers 18.2 mA/cm² above the band gap of 1.85 eV, of which a film 500 nm thick on a mirror, with no reflection at its front, absorbs 8.6. With only the radiative loss of a perfect absorber with that gap, a film's efficiency would be 12.1%.", "HSE06 can hold up moments and open a false gap in a compound of a 4d or 5d metal that is really a metal, as many ruthenates and molybdates are.", "The remaining notes are on the crystal's structure and ground state.", "The magnetic order is undecided, since the lowest states are too close to rank with confidence.", "The gap depends on the order: in r²SCAN+U and on the same k-points, another state, with opposed spins and no net moment, has a gap that is 0.08 eV wider."]}, "run_times": {"this_property": ["HSE06 single point with band energies, 2 runs (20 atoms, 36 k-points, bands at 7 k-points, spin-polarised): 63 to 69 s each on 16 vCPUs (AMD EPYC).", "PBEsol+U single point, 2 runs (20 atoms, 12 k-points, spin-polarised): 12 to 14 s each on 4 vCPUs (AMD EPYC).", "PBEsol+U search for the lowest filling of the orbitals (20 atoms, 12 k-points, spin-polarised, light settings): 65 s on 4 vCPUs (AMD EPYC).", "r²SCAN+U single point with independent-particle optics (20 atoms, 192 k-points, 138 bands, k·p interpolation between the k-points, spin-polarised): 1.8 min on 16 vCPUs (AMD EPYC).", "r²SCAN+U single point with independent-particle optics (20 atoms, 192 k-points, 1 k-point for the optics, 39 empty bands, spin-polarised): 76 s on 16 vCPUs (AMD EPYC).", "Together these used 91 vCPU-minutes."]}}